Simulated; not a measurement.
{"formula": "La8Ir3", "space_group": "R-3", "property": "Bader charges", "method": {"name": "r²SCAN, with Bader's analysis of the density", "program": "our DFT code", "known_error": "In our tests on over 100 crystals, our DFT code's and VASP's mean charges of an element differed by 0.01 e in the median, and by about 0.3 e at most, in perchlorates, where our DFT code's match a calculation with all the electrons."}, "notes": ["Sites are numbered by element in the order of the structure's list, and are given only where an element's atoms differ by 0.05 e or more.", "A Bader charge is not an oxidation state: in a salt it's usually smaller, and in an alloy it also counts how the atoms share the space.", "Our own script averages the atoms' charges, and gives any maximum of the density on a bond between two like atoms of a non-metal or metalloid to those atoms.", "Electrons between the atoms, as in an electride, count as an atom's unless the density has a maximum there.", "The values leave out spin–orbit coupling."], "structure": {"cell": {"a": 10.136, "c": 12.306}, "sites": [["La", "6c", 0, 0, 0.1633], ["La", "18f", 0.0587, 0.2829, 0.612], ["Ir", "9d", 0.5, 0, 0.5]], "relaxed_in": "r²SCAN", "starting_structure": "a calculated one from the Alexandria database"}, "values": {"mean_charges_e": {"La": 0.9, "Ir": -2.41}, "charges_of_unlike_sites_e": {"La1": 1.11, "La2": 0.83}, "mean_basin_volumes_Å3": {"La": 31.5, "Ir": 37.5}}, "ground_state": {"method": "r²SCAN", "program": "our DFT code", "energy_above_hull_meV_per_atom": 65, "magnetic_order": "none"}, "run_times": {"this_property": ["Our DFT code, r²SCAN single point with Bader charges (11 atoms, 250 k-points): 15 s on 16 vCPUs (Intel Xeon)."]}}